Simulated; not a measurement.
{"series": "Permittivity and gap: perovskite AZrO₃ with 1 Na for A and 1 F for O in 8 formula units, in the lowest arrangement found, stress-free", "what_changes": "A", "about": "These values are gathered from the members' own records, and the series may have further members that aren't given here. A pair of members is compared in the methods that have both. The methods disagree on it if two put it in opposite orders, each by more than any stated margin, and it's otherwise too close to tell if one is within that margin. Signs are counted likewise. A percentage is null where the mean size is within the margin. Agreement between methods doesn't show that they're right.", "quantities": [{"quantity": "1000 over the mean static permittivity", "methods_and_checks": ["DFT in VASP at 0 K, in small ordered cells, from structures that the learned potential PET-MAD proposed. Each functional has its own relaxations. A ferroelectric cell's permittivity is that of one frozen domain. So a dopant or strain that makes it more polar can lower it here, and yet raise it at room temperature, by bringing the Curie point nearer. No such permittivity has a check against measurements. Of the checks against measurements that bear on such cells, r²SCAN+rVV10 passed 2 and missed 1, as the members' records say. It missed the check of changes with doping and alloying. A doped cell is one arrangement in one shape of cell, either of which can decide the sign of a change."], "members": [{"member": "Ba", "note": "By formal charges, its ions' shifts give a polarisation in µC/cm² of 0.5 in r²SCAN+rVV10, 1.3 in PBEsol and 0.3 in the LDA. In r²SCAN+rVV10 and the LDA a direction is too flat to resolve, so the value may be as low as 0. Its own record lists a doubt.", "r²SCAN+rVV10": 9.9, "LDA": 9.0}, {"member": "Sr", "note": "By formal charges, its ions' shifts give a polarisation in µC/cm² of 2.8 in r²SCAN+rVV10, 3.2 in PBEsol and 3.4 in the LDA. Its own record lists a doubt.", "r²SCAN+rVV10": 30.6, "PBEsol": 28.2, "LDA": 32.1}]}, {"quantity": "the permittivity between fields of ±1 MV/cm along the most polarisable axis", "methods_and_checks": ["DFT in VASP at 0 K, in small ordered cells, from structures that the learned potential PET-MAD proposed. Each functional has its own relaxations. For such cells it has no check against measurements. A doped cell is one arrangement in one shape of cell, either of which can decide the sign of a change."], "members": [{"member": "Ba", "note": "Its own record lists a doubt.", "r²SCAN+rVV10": 63.0, "PBEsol": 69.2, "LDA": 73.7}, {"member": "Sr", "note": "Its own record lists a doubt.", "r²SCAN+rVV10": 35.1, "PBEsol": 36.9, "LDA": 32.9}], "agreement": {"margin": 1.9, "all methods": {"on_each_member's_sign": {"agree": 2, "disagree": 0}, "on_each_pair's_order": {"agree": 1, "disagree": 0}}, "PBEsol against r²SCAN+rVV10": {"on_each_member's_sign": {"agree": 2, "disagree": 0}, "on_each_pair's_order": {"agree": 1, "disagree": 0}, "mean_difference": 4.0, "mean_absolute_difference_as_percent_of_the_mean_size": 8.2, "mean_absolute_difference_in_changes_between_members_as_percent_of_their_mean_size": 15.8}, "LDA against r²SCAN+rVV10": {"on_each_member's_sign": {"agree": 2, "disagree": 0}, "on_each_pair's_order": {"agree": 1, "disagree": 0}, "mean_difference": 4.25, "mean_absolute_difference_as_percent_of_the_mean_size": 13.1, "mean_absolute_difference_in_changes_between_members_as_percent_of_their_mean_size": 46.2}}}, {"quantity": "the gap, in eV", "methods_and_checks": ["DFT in VASP at 0 K, in small ordered cells, from structures that the learned potential PET-MAD proposed. Each functional has its own relaxations, but for the hybrids and any G₀W₀, which are on the r²SCAN+rVV10 structures. Of the checks against measurements that bear on such cells, HSE06 passed 1 and missed none, as the members' records say. A doped cell is one arrangement in one shape of cell, either of which can decide the sign of a change."], "members": [{"member": "Ba", "note": "Its own record lists a doubt.", "r²SCAN+rVV10": 3.79, "PBEsol": 3.28, "LDA": 3.31, "HSE06": 4.81, "dielectric-dependent hybrid": 5.19}, {"member": "Sr", "note": "Its own record lists a doubt.", "r²SCAN+rVV10": 4.29, "PBEsol": 3.76, "LDA": 3.8, "HSE06": 5.37, "dielectric-dependent hybrid": 5.84}], "agreement": {"margin": 0.02, "all methods": {"on_each_member's_sign": {"agree": 2, "disagree": 0}, "on_each_pair's_order": {"agree": 1, "disagree": 0}}, "PBEsol against r²SCAN+rVV10": {"on_each_member's_sign": {"agree": 2, "disagree": 0}, "on_each_pair's_order": {"agree": 1, "disagree": 0}, "mean_difference": -0.52, "mean_absolute_difference_as_percent_of_the_mean_size": 12.9, "mean_absolute_difference_in_changes_between_members_as_percent_of_their_mean_size": 4.0}, "LDA against r²SCAN+rVV10": {"on_each_member's_sign": {"agree": 2, "disagree": 0}, "on_each_pair's_order": {"agree": 1, "disagree": 0}, "mean_difference": -0.485, "mean_absolute_difference_as_percent_of_the_mean_size": 12.0, "mean_absolute_difference_in_changes_between_members_as_percent_of_their_mean_size": 2.0}, "HSE06 against r²SCAN+rVV10": {"on_each_member's_sign": {"agree": 2, "disagree": 0}, "on_each_pair's_order": {"agree": 1, "disagree": 0}, "mean_difference": 1.05, "mean_absolute_difference_as_percent_of_the_mean_size": 26.0, "mean_absolute_difference_in_changes_between_members_as_percent_of_their_mean_size": 12.0}, "dielectric-dependent hybrid against r²SCAN+rVV10": {"on_each_member's_sign": {"agree": 2, "disagree": 0}, "on_each_pair's_order": {"agree": 1, "disagree": 0}, "mean_difference": 1.48, "mean_absolute_difference_as_percent_of_the_mean_size": 36.5, "mean_absolute_difference_in_changes_between_members_as_percent_of_their_mean_size": 30.0}}}]}